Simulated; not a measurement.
{"formula": "YMgAu2Ga2", "space_group": "P-3m1", "property": "optical response and colour of a metal", "method": {"name": "r²SCAN", "program": "dft", "known_error": "In our tests on 21 metals, its reflectance near 633 nm missed the measured one by 4 percentage points in the median, but by 19 to 28 in copper, TiN and AuAl₂, and in an earlier test by 38 in VN."}, "notes": ["The spectrum is that of independent particles, without local fields or spin–orbit coupling. The free electrons' damping isn't calculated, but taken as 0.1 eV. The transitions between bands are smeared by 0.1 eV, and their lifetimes, which would smooth peaks and dips, are left out.", "A reflectance is a flat surface's at normal incidence, and the colour is that of its mirror reflection in daylight. They and ε are means over polarisations. The film is free-standing and has that mean ε, and the sunlight is AM1.5G. The sphere is far smaller than the wavelength, and a value for a range is a mean over photon energy. The dip is the lowest clear local minimum from 390 to 750 nm, and its place is only rough.", "r²SCAN puts the filled d bands of Au too high, so any transitions from them begin too low, in a true metal by some tenths of an eV.", "The lowest plasmon is taken as the first energy at which ε₁ rises through zero with an ε₂ under 2, or under 5 if that zero is sharp. The strongest peak of energy loss can lie far higher. Over 8 eV ε₁ often grazes zero, so the plasmon can be many eV wide, and another zero could have counted. Its energy hasn't been tested against measurement."], "structure": {"cell": {"a": 4.427, "c": 6.805}, "sites": [["Y", "1a", 0, 0, 0], ["Mg", "1b", 0, 0, 0.5], ["Au", "2d", "1/3", "2/3", 0.2809], ["Ga", "2d", "1/3", "2/3", 0.723]], "relaxed_in": "r²SCAN", "starting_structure": "a calculated one from the Alexandria database"}, "values": {"unscreened_plasma_energy_of_free_electrons_eV": 5.79, "least_unscreened_plasma_energy_over_polarisations_eV": 5.15, "polarisation_of_plasmon_and_onset": "across c", "lowest_plasmon_eV": 13.66, "interband_onset_eV": null, "reflectance_percent": {"450 nm": 45, "550 nm": 38, "633 nm": 51, "650 nm": 55}, "permittivity_at_633_nm": {"ε1": -3.8, "ε2": 8.4}, "dip_in_reflectance": {"wavelength_nm": 560, "reflectance_percent": 38}, "interband_ε2": {"0.5 eV": 37, "0.75 eV": 38, "1 eV": 41, "1.25 eV": 18, "1.5 eV": 14, "2 eV": 7.9, "3 eV": 12, "5 eV": 7.4}, "plasmonic_quality_−ε1/ε2_at_633_nm": 0.45, "colour_CIELAB": {"L*": 70, "a*": 8, "b*": -4, "C*": 9}, "sunlight_absorbed_by_an_opaque_piece_percent": 38, "daylight_through_a_10_nm_film_percent": 41, "width_of_hyperbolic_range_eV": 0.0, "absorption_of_a_small_sphere_in_water_um2_per_um3": {"400 to 700 nm": 21, "700 to 1350 nm": 5.5}, "mean_interband_ε2_from_800_to_2500_nm": 29}, "ground_state": {"method": "r²SCAN", "program": "dft", "energy_above_hull_meV_per_atom": 7, "magnetic_order": "none"}, "notes_on_the_results": {"notes": ["The free electrons' plasma energy is 5.79 eV (6.1 across c and 5.2 along c). The plasmon is given for light polarised across c, where the crystal conducts best. That polarisation's ε₁ first rises through zero at 2.14 eV, but with an ε₂ of 8.6 that is too damped to count as a plasmon. The lowest zero that is sharp, or has little loss, is the plasmon at 13.66 eV.", "Up to 8 eV, the mean ε₂ of the transitions between bands has a local peak of 13 at 2.8 eV. For light polarised across c, the ε₂ of the transitions between bands is already over 1 at 0.3 eV, the lowest energy that is looked at, so no onset is given. A clear window, in which it stays under 1 just above the plasmon, is looked for only where the plasmon lies under 5 eV.", "At 633 nm, depending on the polarisation, it reflects 53% across c and 47% along c, a contrast of 6 points.", "Between 0.5 and 5 eV, a small sphere of it in water absorbs with its most prominent peak at 2.04 eV, where its cross-section for each volume is 26 μm² per μm³ and ε is −1.3 + 7.7i for the polarisation that absorbs most. By 5 eV that cross-section has risen further, to 72. The sphere's plasmon needs ε₁ near −3.5 and a small ε₂.", "From 2.77 eV to 3.42 eV, ε₁ is negative for one polarisation and positive for another. But to count as hyperbolic it has to be larger in size than ε₂ in both, and no such range is 0.05 eV wide. Within that stretch it comes nearest at 3.16 eV, where ε is 1.5 + 13i across c and −1.3 + 10i along c."]}, "run_times": {"this_property": ["r²SCAN single point with independent-particle optics (6 atoms, 700 k-points, 83 bands, k·p interpolation between the k-points): 70 s on 4 vCPUs (AMD EPYC)."]}}